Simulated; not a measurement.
{"film": "amorphous In–Ga–Zn oxide (In:Ga:Zn = 1:1:4)", "defect": "a doubly ionised oxygen vacancy", "series": "Oxygen vacancies in whole cells of amorphous In–Ga–Zn oxides, from film to film", "method": "Plane-wave PAW DFT in our DFT code, at the one k-point (¼, ¼, ¼) and at the film's own fixed lattice. r²SCAN found the structures, with the middle of a smooth cutoff at 330 eV in the searches and then at 540 eV. HSE06, DD-PBE0 and HISS are single points at those structures, at 510 eV. DD-PBE0 has 1/ε∞ = 0.272 of exact exchange, by the film's calculated ε∞, and HISS is a double range-separated hybrid. An even number of electrons was relaxed without spin, and then tested for a lower magnetic state in r²SCAN, but not in the hybrids. \"HSE06, relaxed\" has each structure converged again in HSE06. The search alone was at the k-point (½, ½, ½). A site is named by the metals about its O in the perfect film. A vacancy's site is the O's place that is left over when all O are matched to those by the least movement. The vacancy was relaxed at every O, and again with each near O halfway into it. Further starts came from a learned potential, which relaxed nine hard shakes at every O, and annealed the 16 lowest sites for 16 ps at up to 900 K. The neutral vacancy was relaxed at every O and about the lowest ionised forms, with metals drawn together, but had no anneal of its own, which may raise the level. A neutral form counts only if it keeps its electrons, though one that gives them to the conduction band may lie lower. A minimum or a hop wasn't kept if its atoms that move over 0.5 Å (16 or more, for a neutral form) form a chain across the cell, and so join their own images. A glass can relax for good when it's disturbed. So at low or limiting minima the defect was undone and the film relaxed, and any gain of over 0.05 eV was added back there, and at each minimum that is nearer to that film than to the first. That test can miss a gain, so a low site may still owe some of its depth to one. It can also find a gain that a form hadn't taken, which puts that form too high. A vacancy's O was put back in its own place and in other holes, 24 of them for the lowest sites. Hops between those minima were then tried in rounds, the likeliest to carry the flow first, by nudged elastic bands, and each saddle was converged and relaxed down both sides. It gets the lesser of their gains, and lies no lower than either. A converged elastic band also joins its own ends, at its top, and a low one that failed to was run longer, with twice the images. A band can step over a narrow saddle or a gain, or pass through a minimum or a hop that spans the cell, and so may join its ends too low. A minimum's chain across the cell was counted from the first film. But once the search had ended, up to two refused minima of charge +2 were tested further, if they lay over 0.05 eV under the lowest and had no chain as counted from a film that had relaxed for good. Each was kept if it stayed that low after more tests for a gain, and also after allowing for its change against plain vacancies in a cell four times as large. A gain that those tests found was also added back at any kept minimum that is nearer to its film than to every earlier one. The long-range barrier is the top of the lowest way that was found from a site to its own periodic image, over the cell's lowest site, without the zero-point energy. The diffusivity D is that of one defect in equilibrium on the whole periodic network, as the mean of three axes. The search aims at the lowest way in any direction, so D is often that of one channel, which repeats from cell to cell. Rates are from harmonic transition-state theory with quantum modes and no thermal expansion, times Skodje and Truhlar's tunnelling factor for a parabolic barrier. A prefactor is one saddle's rate divided by exp(−barrier/kT), so it includes the zero-point energy, which the barrier leaves out. Every method's rate has r²SCAN's prefactor, in which any other mode within 15 cm⁻¹ of zero counts as 15. The modes are the whole cell's, at the search's settings. A site's share of the time includes its vibrations' free energy, and a rate from the lowest site counts only for that site's share. Only the sites and saddles that matter most were converged at 540 eV, and have their own hybrids and modes. The rest keep the search's energies, moved as those moved on average, though a hybrid can reorder them by a few tenths of an eV. A linear fit of ours, of the hybrids' energies to interatomic distances, then picked any further minima of charge +2 that a hybrid might put under the lowest, and up to three of those were converged too. One was passed over if it lay in another relaxed film, or if its own or a neighbour's undoing showed a gain in r²SCAN, or by that fit one of over half its depth in a hybrid. No value is the fit's. It also picked saddles to converge, where their assumed heights made a hybrid's way across seem too low or too high. A step's free energy is never taken as lower than that of either end. Where unconverged minima more than halved D in that way, the weightiest were converged too. A missed hop would make D too low, and a missed deeper site too high. A real film also has rarer and deeper sites than one cell, and other defects that trap, so fewer defects should move more slowly there. A formation energy has the Fermi level at the same method's conduction edge, with the atoms at rest, counts O from ½O₂ and H from ½H₂, and has Kumagai and Oba's correction for a charge's images, as the mean over the cell's converged structures at that charge. The level is the Fermi level at which the lowest forms that were found at the two charges tie, wherever they lie in the cell. It's counted from that edge, so one in the gap is negative. D is the vacancy's, as the net flow of O that it carries, and not a tracer's. D at the edge is for the Fermi level at the conduction edge, if the ionised vacancy freely becomes the cell's lowest neutral one, which is assumed not to move. That one's hops would raise it, and a lower neutral form would lower it. It leaves out the charge +1, and the change in vibrations between those two. In, Ga and Zn count as bonded to O within 2.65, 2.35 and 2.5 Å, and to H within 2.45, 2.2 and 2.25. A bond to O is broken or made if it passes that by 0.15 Å on both sides. Each quantity is over those cells that have it. Without the gains that were added back, r²SCAN's mean barrier in the search would be 1.72 eV and not 1.42.", "film's_making": "The film is modelled by 6 cubic, periodic and stoichiometric cells of 156 atoms, with no surface and no hydrogen of their own. A learned potential cooled each from a melt, at 10 K/ps from 1,900 to 700 K, at no pressure. 2 more of this film's cells were dropped for beginning to crystallise. r²SCAN relaxed the cells to zero pressure, though a cube keeps a shear stress of about 1 GPa, and aged them: it put a vacancy (neutral, and +2) or a proton at each O, or a hydride beside each metal atom, relaxed, undid that and relaxed again, and kept any form that was over 0.04 eV lower with no O–O or metal–metal bond. A wider search can still find lower ones. A sputtered or ALD film isn't made so, and its structure may differ.", "known_errors": {"sites": "In six cells of different compositions, r²SCAN's search for the ionised vacancy went on with more starts at every O, about 65% more hops and a longer anneal at 1,000 K, which lowered the lowest site in two, by 0.05 and 0.15 eV (2 and 10% of the long-range barrier). None of those cells was of lowered density. A minimum that is nearer to several relaxed films than to the first takes the greatest of their gains, which may be too much. At the search's own sites every method takes r²SCAN's gain, which the lowest has in about a third of the cells. Some of a site's depth in a hybrid may be a gain of the film's that r²SCAN lacks. The remaining tests were of defects at single sites in such films. Forms in five compositions were relaxed again in cells eight times as large, in r²SCAN at the lower cutoff and with no new search. Some bare vacancies then gave their electrons to the band, and fell by 0.4 to 1.5 eV (30% of r²SCAN's gap or more), so the small cell can hold forms that a film wouldn't. They were all three neutral ones whose filled level lay within 0.3 eV of the conduction edge, three of 13 from there to 0.7, and seven of nine at +1 within 0.6, but none of 13 deeper forms. With electrons kept at the defect, 39 levels moved by 0.05 eV (root mean square; 4% of that gap), and 81 formation energies by 0.06, but 20 others, in which more than five atoms move over 0.5 Å, by 0.18 (15%). At the same structures, 16 r²SCAN levels differed in VASP by 0.04 eV, and 40 formation energies by 0.07 (root mean squares; 3 and 5% of the gap). From each method's conduction edge, 29 levels lay on average 0.57 eV higher in r²SCAN than in the RPA with G₀W₀'s edge, and 0.40 higher in HSE06 (19 and 14% of G₀W₀'s gap). DD-PBE0's and HISS's differed from the RPA's by 2 and 5% of it (root mean squares), though their gaps are 17% wider.", "diffusion": "An ionised vacancy's change fills much of so small a cell, so one cell's figures are rough. In six cells of different compositions, r²SCAN's search went on with more starts at every O, about 65% more hops and a longer anneal at 1,000 K. That found a lower way across in three, by 0.10 to 0.32 eV, and moved the barrier by 0.13 eV (root mean square; 9%) and D at 300 °C by 0.9 of a decade. In 12 cells the lowest site and the two weightiest saddles were converged again in a cell eight times as large, in r²SCAN at the lower cutoff and with no new search. The heights of 19 saddles moved by 0.27 eV (root mean square; 19% of the mean barrier), and by up to 0.8, while 5 didn't converge. None of those cells was of lowered density. A minimum that is nearer to several relaxed films than to the first takes the greatest of their gains, which may be too much. At the search's own sites every method takes r²SCAN's gain, which the lowest has in about a third of the cells. Some of a site's depth in a hybrid may be a gain of the film's that r²SCAN lacks. The remaining tests were of single hops in such films. At the full cutoff and with opposite finite differences, 12 hops' r²SCAN prefactors moved by 0.08 of a decade (root mean square; 20%), but the harmonic approximation itself wasn't tested. At the same structures, 31 r²SCAN barriers differed in VASP by 0.05 eV (root mean square; 6%). Against the RPA at the same structures, 36 barriers of defects with H were on average 12% lower in r²SCAN, and 7 to 8% in HSE06 and DD-PBE0, while HISS's scattered by 12%. For 24 of bare vacancies, the root mean square difference was 5% in HSE06 and DD-PBE0, 10% in r²SCAN and 14% in HISS."}, "lab_check": {"sites": "We found no measured thermodynamic level or formation energy of this defect in an amorphous film, so those and their trends with composition are unchecked. In crystalline ZnO, each method makes the vacancy deep, with no stable +1 charge, as is observed. Its filled level's depth there was 32% (1.0 eV) less than its absorption peak's energy in HSE06, which misses our bar of 0.8 eV, and 9 to 11% less in DD-PBE0 and HISS. With no bar set, 53 neutral vacancies' filled levels in amorphous InGaZnO₄ were compared with the mean optical depths of states in two sorts of transistor, which were put down to vacancies only by comparison with DFT. On average HSE06's were 17 and 31% too shallow, DD-PBE0's 36 and 13% too deep, and HISS's within 15%. HSE06's gap of amorphous InGaZnO₄ is 21% under measured ones, and DD-PBE0's and HISS's are 8 to 9% over.", "diffusion": "We found no measured barrier or rate that is known to be this defect's, so these values are unchecked. Models of films' anneals and transistors' drift that were built on like calculations have missed their tests against measurements."}, "density_g/cm³": 5.7, "cells": 6, "the level (+2/0) between a cell's lowest forms, from the conduction edge, in eV": {"cells": 6, "mean": {"r²SCAN": 0.34, "HSE06": 0.14, "DD-PBE0": -0.24, "HISS": -0.11, "HSE06, relaxed": 0.11}, "standard_deviation": {"r²SCAN": 0.14, "HSE06": 0.17, "DD-PBE0": 0.18, "HISS": 0.23, "HSE06, relaxed": 0.17}, "least": {"r²SCAN": 0.2, "HSE06": -0.03, "DD-PBE0": -0.43, "HISS": -0.39, "HSE06, relaxed": -0.05}, "most": {"r²SCAN": 0.52, "HSE06": 0.38, "DD-PBE0": 0.02, "HISS": 0.19, "HSE06, relaxed": 0.35}}, "a cell's lowest formation energy at charge +2, with the Fermi level at the conduction edge, in eV": {"cells": 6, "mean": {"r²SCAN": 2.07, "HSE06": 2.24, "DD-PBE0": 3.04, "HISS": 3.09, "HSE06, relaxed": 2.28}, "standard_deviation": {"r²SCAN": 0.13, "HSE06": 0.18, "DD-PBE0": 0.2, "HSE06, relaxed": 0.19}, "least": {"r²SCAN": 1.86, "HSE06": 1.97, "DD-PBE0": 2.73, "HISS": 2.68, "HSE06, relaxed": 2.0}, "most": {"r²SCAN": 2.21}}, "a cell's lowest formation energy at charge 0, with the Fermi level at the conduction edge, in eV": {"cells": 6, "mean": {"r²SCAN": 2.74, "DD-PBE0": 2.55, "HISS": 2.86}, "standard_deviation": {"r²SCAN": 0.2, "HSE06": 0.19, "DD-PBE0": 0.2, "HISS": 0.21, "HSE06, relaxed": 0.19}, "least": {"r²SCAN": 2.48, "HSE06": 2.29, "DD-PBE0": 2.35, "HSE06, relaxed": 2.28}, "most": {"r²SCAN": 3.03, "HSE06": 2.77, "DD-PBE0": 2.82, "HISS": 3.11, "HSE06, relaxed": 2.76}}, "the long-range barrier at charge +2, in eV": {"cells": 6, "mean": {"r²SCAN": 1.41, "HSE06": 1.55, "DD-PBE0": 1.58, "HISS": 1.76, "HSE06, relaxed": 1.55}, "standard_deviation": {"r²SCAN": 0.1, "DD-PBE0": 0.14}, "least": {"r²SCAN": 1.27, "DD-PBE0": 1.41}, "most": {"r²SCAN": 1.55, "HSE06": 1.76, "DD-PBE0": 1.77, "HISS": 1.99, "HSE06, relaxed": 1.77}}, "D's activation energy from 100 to 400 °C, in eV": {"cells": 6, "mean": {"HSE06": 1.51, "DD-PBE0": 1.54, "HISS": 1.74}, "standard_deviation": {"r²SCAN": 0.12, "DD-PBE0": 0.16, "HISS": 0.19}, "least": {"r²SCAN": 1.23}, "most": {"r²SCAN": 1.53, "HSE06": 1.72, "DD-PBE0": 1.74, "HISS": 1.94, "HSE06, relaxed": 1.74}}, "the formation energy at charge +2 at the top of the lowest way of hops across a cell, with the Fermi level at the conduction edge, in eV": {"cells": 6, "mean": {"r²SCAN": 3.49, "HSE06": 3.79, "DD-PBE0": 4.61, "HISS": 4.84, "HSE06, relaxed": 3.84}, "standard_deviation": {"r²SCAN": 0.17, "HSE06": 0.16, "DD-PBE0": 0.16, "HISS": 0.22, "HSE06, relaxed": 0.16}, "least": {"r²SCAN": 3.21, "HSE06": 3.53, "DD-PBE0": 4.34, "HISS": 4.46, "HSE06, relaxed": 3.58}, "most": {"r²SCAN": 3.63, "HSE06": 3.92, "DD-PBE0": 4.75, "HISS": 5.01, "HSE06, relaxed": 3.96}}, "log10 of D, in cm²/s, at 100 °C": {"cells": 6, "mean": {"r²SCAN": -19.9, "HSE06": -21.6, "DD-PBE0": -22.0, "HISS": -24.5, "HSE06, relaxed": -21.6}, "standard_deviation": {"r²SCAN": 2.2, "HSE06": 2.3, "DD-PBE0": 2.3, "HISS": 2.6, "HSE06, relaxed": 2.4}}, "log10 of D, in cm²/s, at 200 °C": {"cells": 6, "mean": {"r²SCAN": -15.9, "HSE06": -17.3, "DD-PBE0": -17.6, "HISS": -19.6, "HSE06, relaxed": -17.2}, "standard_deviation": {"r²SCAN": 1.9, "HSE06": 1.9, "DD-PBE0": 1.9, "HISS": 2.2, "HSE06, relaxed": 2.0}}, "log10 of D, in cm²/s, at 300 °C": {"cells": 6, "mean": {"r²SCAN": -13.3, "HSE06": -14.5, "DD-PBE0": -14.7, "HSE06, relaxed": -14.4}, "standard_deviation": {"r²SCAN": 1.7, "HSE06": 1.7, "DD-PBE0": 1.7, "HISS": 1.8, "HSE06, relaxed": 1.7}}, "log10 of D, in cm²/s, at 400 °C": {"cells": 6, "mean": {"r²SCAN": -11.5, "HSE06": -12.5, "DD-PBE0": -12.7, "HISS": -14.1, "HSE06, relaxed": -12.4}, "standard_deviation": {"r²SCAN": 1.5, "HSE06": 1.5, "DD-PBE0": 1.5, "HISS": 1.6, "HSE06, relaxed": 1.6}}, "log10 of D at the edge, in cm²/s, at 100 °C": {"cells": 6, "mean": {"r²SCAN": -19.9, "HSE06": -21.7, "DD-PBE0": -28.0, "HISS": -28.7, "HSE06, relaxed": -21.8}, "standard_deviation": {"r²SCAN": 2.2, "HSE06": 2.3, "DD-PBE0": 4.4, "HSE06, relaxed": 2.3}}, "log10 of D at the edge, in cm²/s, at 200 °C": {"cells": 6, "mean": {"r²SCAN": -15.9, "HSE06": -17.3, "DD-PBE0": -22.1, "HISS": -22.7, "HSE06, relaxed": -17.4}, "standard_deviation": {"r²SCAN": 1.9, "HSE06": 1.9, "DD-PBE0": 3.5, "HISS": 2.7, "HSE06, relaxed": 1.9}}, "log10 of D at the edge, in cm²/s, at 300 °C": {"cells": 6, "mean": {"r²SCAN": -13.3, "HSE06": -14.5, "HSE06, relaxed": -14.5}, "standard_deviation": {"r²SCAN": 1.7, "HSE06": 1.7, "DD-PBE0": 3.0, "HISS": 2.3, "HSE06, relaxed": 1.7}}, "log10 of D at the edge, in cm²/s, at 400 °C": {"cells": 6, "mean": {"r²SCAN": -11.5, "HSE06": -12.5, "DD-PBE0": -15.6, "HISS": -16.1, "HSE06, relaxed": -12.5}, "standard_deviation": {"r²SCAN": 1.5, "HSE06": 1.5, "DD-PBE0": 2.5, "HISS": 2.0, "HSE06, relaxed": 1.5}}, "r²SCAN's_energy_at_charge_+2_after_a_plain_relaxation,_over_its_cell's_mean,_by_the_metals_about_the_O_eV": {"In3Zn": "-0.29, with a standard deviation of 0.54 over 11 sites", "Zn3": "-0.15, with a standard deviation of 0.42 over 8 sites", "InZn2": "-0.13, with a standard deviation of 0.35 over 12 sites", "InZn3": "-0.13, with a standard deviation of 0.55 over 94 sites", "In2Zn2": "-0.07, with a standard deviation of 0.62 over 43 sites", "InGaZn": "-0.05, with a standard deviation of 0.66 over 42 sites", "Zn4": "-0.01, with a standard deviation of 0.61 over 68 sites", "In2GaZn": "0.00, with a standard deviation of 0.92 over 12 sites", "In2Zn": "0.05, with a standard deviation of 0.61 over 10 sites", "GaZn2": "0.07, with a standard deviation of 0.54 over 42 sites", "InGaZn2": "0.08, with a standard deviation of 0.56 over 43 sites", "Ga2Zn": "0.10, with a standard deviation of 0.89 over 18 sites", "GaZn3": "0.20, with a standard deviation of 0.64 over 64 sites", "Ga2Zn2": "0.31, with a standard deviation of 1.28 over 11 sites"}}